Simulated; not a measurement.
{"material": "amorphous Ti₀.₈Er₀.₂O₁.₆₃N₀.₁₈ on monolayer MoS₂", "family": "amorphous insulators on monolayer channels", "design": {"channel": "MoS2", "host": "Ti", "guest": "Er", "share": 0.2, "nitrogen": 0.1}, "what": "one periodic stack of amorphous Ti₀.₈Er₀.₂O₁.₆₃N₀.₁₈ and monolayer MoS₂, with two interfaces", "formula": "Er8Mo12Ti33H8N8O70S24", "method": "A stack is periodic, with one perfect trigonal prismatic sheet of 12 formula units between the two faces of a film of the insulator. The film was melted and quenched alone by the learned potential PET-MAD, with every mass set to 25 u, and four hydrogens on each face, which extra anions balance (two H₂O in an oxide). Restraints kept it within 21 Å, the anions apart, and each hydrogen on an anion near its face. That potential, with D3's dispersion, laid the sheet on the film and set the stack's height. Then r²SCAN+rVV10 relaxed its atoms for up to about eight steps at Γ, and r²SCAN at one other k-point lined up the sheet and the film's middle by the potentials at their atoms. The insulator's edges are medians over 6 cells of the glass alone, which PET-MAD quenched and r²SCAN relaxed. They are from PBE0 with 1/ε∞ of exact exchange, in one snapshot of PET-MAD's zero-point and 300 K vibrations. The sheet is cut from the 2H crystal, as r²SCAN+rVV10 relaxes that. Its edges are the free sheet's in HSE06, each moved as spin–orbit coupling moves r²SCAN's. The code is our DFT code, but for the crystal, the spin–orbit shifts and the glass's ε∞, which are VASP's.", "check_against_measurements": {"summary": "This method failed its check, against 20 barriers for holes by photoemission on MoS₂ and WS₂ of one or more layers. A change of insulator was 1.31 eV off (root mean square), where 0.5 was allowed and predicting no change gives 1.28. The values were 1.0 eV off, and the worst, one each of TiO₂ and ZnO, 2.5 eV. Three changes of channel on silica were 0.95 eV off, against 0.57. Six conduction edges by internal photoemission were from 0.4 eV too low to 1.4 eV too high. These figures are from before hydrogen was tethered to the anions in the melt. The channel's gap, which the barrier for electrons subtracts, is unchecked, as are the density, the permittivity and the bonds.", "properties": {}}, "known_limit": "Where our DFT code holds a lanthanide's 4f shell in the core, it uses pslibrary's PAW files with an added f projector. That projector was set by agreement with VASP, so a repeat in VASP isn't wholly independent.", "caveats": ["The barriers rest on the dipoles of the film's faces, which the potential and the assumed amount of hydrogen set, and the standard errors leave that out. The potential feels no long-range field, and nothing keeps a film unpolarised. So a stack's barriers are for the film's middle, between faces whose own can differ by 2 eV. An insulator that is grown on a sheet may meet it quite differently, and its screening of the sheet's gap isn't included.", "A stack has a gap if r²SCAN gives it over 0.3 eV at its one k-point. The others are averaged in, and the mean is unsound if they are the majority.", "The learned potential treated Er as Y. DFT has Er with its 4f shell in the core, so the edges leave out any 4f levels.", "By our own rule, a cell is partly crystallised if its cations' strongest Bragg peak is over half a perfect crystal's. Glassy ones have 0.15 to 0.4 of it, and some lie between.", "The hybrid's gaps of these glasses can miss those of real films by about 2 eV either way. Silica's is 9.9 eV against a measured 8.9 (Afanas'ev and Stesmans, 2000).", "The quick quench leaves defects in some films, such as molecules of water, or silicon with under four anions."], "against_photoemission": "This very pair wasn't compared. In the check's TiO₂ on monolayer MoS₂, the barrier for holes is within 0.1 eV of one group's measured value. In the check's TiO₂ on multilayer MoS₂, the barrier for holes is 2.49 eV above one group's measured value. Those two groups' measurements conflict by about 2.5 eV, once the calculated change with thickness is allowed for. Nitrogen moves the valence edge, and this design may miss by another amount.", "this_stack": {"electron_barrier_ev": 0.678, "hole_barrier_ev": 1.3, "r2scan_gap_at_one_k_point_ev": 1.935}, "mean_of_all_stacks": {"electron_barrier_ev": 0.804, "hole_barrier_ev": 1.172, "percent_with_a_gap": 93.75}, "partly_crystallised": false, "strongest_bragg_peak_of_the_cations": 0.225, "closest_pair_across_without_hydrogen": {"atoms": "S–O", "angstrom": 2.75}, "hydrogens_on_no_anion": 0, "oxygens_with_two_or_more_hydrogens": 0, "quench_ps": 14.1, "structure_from_learned_potential": {"lattice_angstrom": [[11.0, 0.0, 0.0], [-5.5, 9.526, 0.0], [0.0, 0.0, 23.405]], "sites_fractional": [["Mo", 0.1465, 0.6695, 0.0612], ["S", 0.8115, 0.334, 0.9959], ["S", 0.8137, 0.3372, 0.1278], ["Mo", 0.312, 0.0024, 0.0609], ["S", 0.9797, 0.6716, 0.9957], ["S", 0.9775, 0.6715, 0.1257], ["Mo", 0.1456, 0.1699, 0.061], ["S", 0.8106, 0.8365, 0.9946], ["S", 0.8116, 0.8358, 0.1278], ["Mo", 0.3119, 0.5026, 0.0609], ["S", 0.9785, 0.1692, 0.9951], ["S", 0.9797, 0.1698, 0.1279], ["Mo", 0.4793, 0.8359, 0.0613], ["S", 0.1447, 0.501, 0.9949], ["S", 0.1461, 0.5034, 0.1279], ["Mo", 0.4776, 0.3354, 0.0615], ["S", 0.1464, 0.0042, 0.9943], ["S", 0.1455, 0.0029, 0.1271], ["Mo", 0.6445, 0.6695, 0.0612], ["S", 0.3123, 0.3361, 0.9946], ["S", 0.311, 0.3363, 0.1277], ["Mo", 0.8123, 0.0029, 0.0616], ["S", 0.4785, 0.6698, 0.9943], ["S", 0.478, 0.6691, 0.1274], ["Mo", 0.6451, 0.1685, 0.062], ["S", 0.3143, 0.8375, 0.9949], ["S", 0.3121, 0.8362, 0.1276], ["Mo", 0.8113, 0.5023, 0.0612], ["S", 0.4793, 0.1694, 0.9949], ["S", 0.4767, 0.1679, 0.1276], ["Mo", 0.9781, 0.8382, 0.0605], ["S", 0.6447, 0.5024, 0.9951], ["S", 0.6449, 0.503, 0.1279], ["Mo", 0.9796, 0.3358, 0.0616], ["S", 0.6463, 0.0032, 0.9952], ["S", 0.6456, 0.0023, 0.1283], ["Ti", 0.6302, 0.6154, 0.7917], ["O", 0.4677, 0.2444, 0.5608], ["O", 0.997, 0.9997, 0.4962], ["Ti", 0.8573, 0.4601, 0.6959], ["Ti", 0.6317, 0.5078, 0.6753], ["N", 0.1158, 0.9382, 0.412], ["O", 0.4454, 0.3679, 0.6596], ["O", 0.1301, 0.7217, 0.603], ["O", 0.8189, 0.1905, 0.6281], ["O", 0.3886, 0.1339, 0.7358], ["O", 0.8344, 0.9377, 0.2817], ["Ti", 0.2205, 0.792, 0.5253], ["O", 0.51, 0.496, 0.4308], ["O", 0.0181, 0.7315, 0.5103], ["N", 0.667, 0.4782, 0.7484], ["Er", 0.6242, 0.0216, 0.5947], ["O", 0.1873, 0.8508, 0.7049], ["O", 0.632, 0.2447, 0.8234], ["O", 0.2551, 0.326, 0.8212], ["O", 0.008, 0.8371, 0.3007], ["Ti", 0.7849, 0.9338, 0.4661], ["Ti", 0.0951, 0.0363, 0.5764], ["O", 0.3839, 0.2053, 0.4504], ["O", 0.8931, 0.4839, 0.5697], ["Ti", 0.6891, 0.4739, 0.4182], ["Ti", 0.9343, 0.68, 0.5969], ["O", 0.8615, 0.9233, 0.3903], ["O", 0.0994, 0.2702, 0.7096], ["O", 0.0615, 0.6468, 0.2266], ["O", 0.7822, 0.801, 0.7854], ["O", 0.6291, 0.6944, 0.3421], ["Ti", 0.4679, 0.7001, 0.6657], ["O", 0.3803, 0.0034, 0.34], ["Er", 0.1566, 0.4033, 0.4779], ["N", 0.8968, 0.5074, 0.8776], ["Er", 0.6027, 0.6639, 0.5415], ["O", 0.0245, 0.1246, 0.6136], ["Ti", 0.7284, 0.426, 0.8199], ["Ti", 0.9216, 0.3716, 0.3871], ["O", 0.0893, 0.3678, 0.5688], ["Er", 0.9517, 0.8404, 0.7176], ["Ti", 0.957, 0.8008, 0.4545], ["Ti", 0.7874, 0.9816, 0.7796], ["N", 0.2849, 0.5776, 0.6428], ["Ti", 0.2454, 0.6863, 0.3909], ["O", 0.5874, 0.387, 0.3508], ["O", 0.9747, 0.8608, 0.6105], ["O", 0.7187, 0.0312, 0.4112], ["O", 0.8531, 0.9695, 0.7011], ["O", 0.1757, 0.2496, 0.42], ["Ti", 0.1729, 0.1028, 0.457], ["O", 0.3652, 0.9379, 0.8082], ["O", 0.8983, 0.4565, 0.3138], ["Ti", 0.0, 0.6555, 0.2889], ["N", 0.7569, 0.3411, 0.423], ["O", 0.4196, 0.8, 0.7125], ["O", 0.5744, 0.7983, 0.604], ["Ti", 0.4299, 0.3468, 0.5062], ["O", 0.6413, 0.4459, 0.4999], ["O", 0.586, 0.779, 0.4635], ["Ti", 0.2391, 0.9588, 0.768], ["O", 0.9304, 0.2338, 0.3381], ["O", 0.2353, 0.9932, 0.5198], ["O", 0.224, 0.2251, 0.5303], ["O", 0.1215, 0.0406, 0.7631], ["Ti", 0.7063, 0.3893, 0.568], ["O", 0.6494, 0.0472, 0.3111], ["Ti", 0.4216, 0.1784, 0.6598], ["O", 0.6674, 0.5403, 0.8535], ["O", 0.6326, 0.3007, 0.2405], ["O", 0.9307, 0.2655, 0.4531], ["O", 0.4625, 0.5963, 0.8081], ["O", 0.5142, 0.0793, 0.6575], ["O", 0.7939, 0.774, 0.494], ["O", 0.2454, 0.1048, 0.6306], ["Ti", 0.5098, 0.6658, 0.401], ["O", 0.4456, 0.796, 0.3705], ["Ti", 0.1186, 0.5309, 0.5948], ["O", 0.0552, 0.7873, 0.8006], ["O", 0.6138, 0.9276, 0.8063], ["N", 0.8804, 0.63, 0.675], ["Ti", 0.1133, 0.1993, 0.7803], ["O", 0.4134, 0.9301, 0.5462], ["Ti", 0.8076, 0.0536, 0.3375], ["O", 0.7127, 0.574, 0.5923], ["Ti", 0.8252, 0.7778, 0.3396], ["O", 0.7858, 0.1365, 0.7381], ["O", 0.2274, 0.1283, 0.3207], ["O", 0.3153, 0.5447, 0.398], ["Er", 0.5648, 0.0832, 0.7594], ["O", 0.2017, 0.6745, 0.8757], ["O", 0.3955, 0.4782, 0.5398], ["Er", 0.3899, 0.7453, 0.8159], ["O", 0.681, 0.3564, 0.6488], ["O", 0.9451, 0.1105, 0.8182], ["Ti", 0.7362, 0.1794, 0.4666], ["O", 0.5871, 0.644, 0.6977], ["Ti", 0.6085, 0.4352, 0.2753], ["N", 0.1819, 0.6215, 0.7679], ["O", 0.8984, 0.4735, 0.773], ["O", 0.4445, 0.4165, 0.2701], ["O", 0.1645, 0.7341, 0.3351], ["O", 0.6568, 0.2047, 0.5348], ["O", 0.784, 0.6222, 0.267], ["Ti", 0.2093, 0.6859, 0.6972], ["O", 0.7571, 0.0353, 0.5181], ["Ti", 0.1878, 0.9584, 0.3388], ["N", 0.8391, 0.6557, 0.3963], ["Ti", 0.5182, 0.9889, 0.3697], ["O", 0.53, 0.0725, 0.4444], ["O", 0.0311, 0.4992, 0.6712], ["Er", 0.3538, 0.3336, 0.3576], ["O", 0.264, 0.8009, 0.4478], ["Ti", 0.0527, 0.6278, 0.8187], ["Er", 0.2396, 0.3328, 0.6232], ["Ti", 0.9125, 0.1533, 0.6774], ["O", 0.21, 0.6161, 0.5244], ["Ti", 0.4324, 0.0877, 0.5082], ["O", 0.0784, 0.5206, 0.4145], ["H", 0.871, 0.3913, 0.2822], ["H", 0.5809, 0.2016, 0.2469], ["H", 0.9248, 0.9773, 0.2631], ["H", 0.7947, 0.6755, 0.2326], ["H", 0.8814, 0.5593, 0.9101], ["H", 0.9134, 0.4322, 0.8951], ["H", 0.1925, 0.6972, 0.9146], ["H", 0.3337, 0.424, 0.8177]]}, "structure_after_r2scan": {"lattice_angstrom": [[11.0, 0.0, 0.0], [-5.5, 9.526, 0.0], [0.0, 0.0, 23.405]], "sites_fractional": [["Mo", 0.0882, 0.6682, 0.0638], ["S", 0.754, 0.334, 0.9965], ["S", 0.7577, 0.336, 0.1293], ["Mo", 0.2551, 0.0022, 0.0637], ["S", 0.9217, 0.6701, 0.9972], ["S", 0.92, 0.6693, 0.1291], ["Mo", 0.0891, 0.1691, 0.0635], ["S", 0.7544, 0.8354, 0.9966], ["S", 0.7556, 0.8358, 0.1304], ["Mo", 0.2559, 0.5019, 0.0634], ["S", 0.9222, 0.1679, 0.9964], ["S", 0.9223, 0.1693, 0.1301], ["Mo", 0.4225, 0.8355, 0.0638], ["S", 0.0899, 0.5023, 0.9967], ["S", 0.0887, 0.5009, 0.1297], ["Mo", 0.4219, 0.3351, 0.0643], ["S", 0.0894, 0.0031, 0.9966], ["S", 0.0882, 0.0021, 0.1305], ["Mo", 0.5889, 0.6685, 0.0638], ["S", 0.2564, 0.3353, 0.9969], ["S", 0.255, 0.3355, 0.1306], ["Mo", 0.7551, 0.0022, 0.0636], ["S", 0.4232, 0.6692, 0.9968], ["S", 0.4219, 0.6684, 0.1305], ["Mo", 0.5885, 0.1683, 0.0637], ["S", 0.2554, 0.8356, 0.9975], ["S", 0.2549, 0.835, 0.1303], ["Mo", 0.7547, 0.5016, 0.063], ["S", 0.4219, 0.169, 0.9971], ["S", 0.4215, 0.1675, 0.1307], ["Mo", 0.9216, 0.8367, 0.0631], ["S", 0.5874, 0.5012, 0.997], ["S", 0.5898, 0.5019, 0.131], ["Mo", 0.9227, 0.3352, 0.0627], ["S", 0.5884, 0.002, 0.9968], ["S", 0.5889, 0.0023, 0.1307], ["Ti", 0.6518, 0.6201, 0.7917], ["O", 0.4864, 0.2472, 0.56], ["O", 0.0131, 0.0015, 0.4957], ["Ti", 0.8779, 0.4628, 0.696], ["Ti", 0.6518, 0.5099, 0.6749], ["N", 0.1331, 0.9376, 0.4128], ["O", 0.4647, 0.3693, 0.659], ["O", 0.1487, 0.7211, 0.602], ["O", 0.8353, 0.1868, 0.6234], ["O", 0.4078, 0.1355, 0.7337], ["O", 0.8403, 0.9287, 0.2827], ["Ti", 0.2377, 0.7911, 0.5245], ["O", 0.5156, 0.4881, 0.4344], ["O", 0.0358, 0.7337, 0.5105], ["N", 0.6862, 0.4814, 0.7487], ["Er", 0.6373, 0.0224, 0.593], ["O", 0.2033, 0.8522, 0.703], ["O", 0.6535, 0.2482, 0.8196], ["O", 0.2746, 0.328, 0.8181], ["O", 0.0192, 0.8343, 0.3029], ["Ti", 0.8017, 0.9319, 0.467], ["Ti", 0.113, 0.0354, 0.5755], ["O", 0.3987, 0.2058, 0.4501], ["O", 0.9117, 0.4847, 0.5688], ["Ti", 0.7024, 0.4693, 0.4187], ["Ti", 0.9533, 0.6819, 0.5968], ["O", 0.8735, 0.9157, 0.3914], ["O", 0.1187, 0.2708, 0.706], ["O", 0.0606, 0.6528, 0.2231], ["O", 0.8038, 0.8046, 0.7827], ["O", 0.6378, 0.6819, 0.3451], ["Ti", 0.4852, 0.701, 0.6659], ["O", 0.3894, 0.9924, 0.3391], ["Er", 0.1644, 0.3992, 0.4764], ["N", 0.9215, 0.5072, 0.8777], ["Er", 0.6244, 0.671, 0.5456], ["O", 0.0441, 0.1272, 0.6107], ["Ti", 0.7498, 0.43, 0.8196], ["Ti", 0.9351, 0.368, 0.3856], ["O", 0.1119, 0.3693, 0.5674], ["Er", 0.9709, 0.8429, 0.7178], ["Ti", 0.9725, 0.8001, 0.4543], ["Ti", 0.8066, 0.9858, 0.7755], ["N", 0.3035, 0.5767, 0.6419], ["Ti", 0.258, 0.683, 0.3901], ["O", 0.5922, 0.3846, 0.3526], ["O", 0.9938, 0.8631, 0.6112], ["O", 0.7312, 0.0255, 0.4113], ["O", 0.8726, 0.9703, 0.6986], ["O", 0.1877, 0.2505, 0.4198], ["Ti", 0.1893, 0.1043, 0.4561], ["O", 0.3894, 0.9437, 0.8052], ["O", 0.9101, 0.4521, 0.3123], ["Ti", 0.0094, 0.6526, 0.2883], ["N", 0.7691, 0.3372, 0.421], ["O", 0.435, 0.8015, 0.7113], ["O", 0.5893, 0.8032, 0.6044], ["Ti", 0.448, 0.3546, 0.5056], ["O", 0.6617, 0.4466, 0.499], ["O", 0.6004, 0.7736, 0.4665], ["Ti", 0.2595, 0.9609, 0.7658], ["O", 0.943, 0.2293, 0.3377], ["O", 0.2507, 0.9971, 0.5197], ["O", 0.2444, 0.2334, 0.5284], ["O", 0.1392, 0.0403, 0.7605], ["Ti", 0.7257, 0.3908, 0.5673], ["O", 0.6606, 0.0449, 0.312], ["Ti", 0.4416, 0.182, 0.6579], ["O", 0.6904, 0.5461, 0.8533], ["O", 0.6275, 0.2952, 0.2434], ["O", 0.9432, 0.2639, 0.4527], ["O", 0.4834, 0.6038, 0.8048], ["O", 0.5369, 0.084, 0.6567], ["O", 0.8108, 0.7733, 0.496], ["O", 0.2641, 0.1106, 0.6293], ["Ti", 0.5209, 0.6624, 0.4042], ["O", 0.4591, 0.7906, 0.3717], ["Ti", 0.1398, 0.5315, 0.594], ["O", 0.0738, 0.7881, 0.7999], ["O", 0.6315, 0.9316, 0.801], ["N", 0.9021, 0.6333, 0.6749], ["Ti", 0.1328, 0.2015, 0.7765], ["O", 0.4277, 0.9322, 0.5452], ["Ti", 0.8182, 0.0496, 0.3376], ["O", 0.7338, 0.5762, 0.5914], ["Ti", 0.8336, 0.7704, 0.3406], ["O", 0.803, 0.1385, 0.7336], ["O", 0.247, 0.1308, 0.3236], ["O", 0.3266, 0.5404, 0.4008], ["Er", 0.5846, 0.0877, 0.7566], ["O", 0.232, 0.6865, 0.8731], ["O", 0.4254, 0.4823, 0.5474], ["Er", 0.4119, 0.7527, 0.8115], ["O", 0.702, 0.3594, 0.6489], ["O", 0.9646, 0.1148, 0.8139], ["Ti", 0.7484, 0.1759, 0.4657], ["O", 0.6102, 0.6481, 0.6949], ["Ti", 0.6123, 0.4352, 0.2776], ["N", 0.2016, 0.6235, 0.7668], ["O", 0.9187, 0.477, 0.7729], ["O", 0.4494, 0.4193, 0.274], ["O", 0.1763, 0.7249, 0.3329], ["O", 0.6738, 0.2048, 0.5338], ["O", 0.7921, 0.6191, 0.2687], ["Ti", 0.2255, 0.6867, 0.6961], ["O", 0.7684, 0.0318, 0.5178], ["Ti", 0.2007, 0.9578, 0.3385], ["N", 0.8555, 0.6516, 0.3969], ["Ti", 0.5293, 0.9841, 0.3701], ["O", 0.5428, 0.0705, 0.4437], ["O", 0.05, 0.501, 0.6701], ["Er", 0.3654, 0.3363, 0.3599], ["O", 0.2758, 0.7994, 0.4464], ["Ti", 0.0757, 0.632, 0.8186], ["Er", 0.2604, 0.3322, 0.6204], ["Ti", 0.9306, 0.1534, 0.6732], ["O", 0.2267, 0.615, 0.5228], ["Ti", 0.4471, 0.0925, 0.5074], ["O", 0.0908, 0.5162, 0.4141], ["H", 0.8745, 0.385, 0.2812], ["H", 0.5731, 0.1944, 0.248], ["H", 0.9257, 0.9651, 0.2606], ["H", 0.8056, 0.6694, 0.233], ["H", 0.9107, 0.5573, 0.9121], ["H", 0.9335, 0.4268, 0.8925], ["H", 0.2296, 0.7252, 0.9099], ["H", 0.3508, 0.4265, 0.814]]}, "definitions": "The barrier for holes is the channel's valence edge less the insulator's, and that for electrons is the insulator's conduction edge less the channel's. By our own rule, the glass's valence edge passes over one filled level for every 20 anions, which in oxides usually puts it 0.2 to 0.7 eV under the highest, and with nitrogen can put it further. Its conduction edge passes over up to as many empty levels that are spread over fewer than ten atoms.", "run_times": ["r²SCAN and HSE06 on the channel in our DFT code, 2 runs (3 to 12 atoms): 8 to 30 s each on 16 vCPUs (AMD EPYC, Intel Xeon).", "melt, quench and vibrations of the glass with PET-MAD, 6 runs (104 atoms): 1,837 to 2,797 s each on 4 vCPUs (AMD EPYC).", "r²SCAN relaxation of the glass in our DFT code, 6 runs (104 atoms): 182 to 659 s each on 16 vCPUs (AMD EPYC).", "levels of the glass in our DFT code, once with HSE06 and twice with dielectric-dependent PBE0, 6 runs (104 atoms): 311 to 528 s each on 16 vCPUs (AMD EPYC, Intel Xeon).", "melt and quench of the film with PET-MAD, 16 runs (127 atoms): 792 to 2,170 s each on 4 vCPUs (AMD EPYC, Intel Xeon).", "relaxation of the sheet on the film with PET-MAD and D3, 16 runs (163 atoms): 271 to 661 s each on 4 vCPUs (AMD EPYC, Intel Xeon).", "r²SCAN+rVV10 relaxation of the stack in our DFT code, 16 runs (163 atoms): 82 to 175 s each on 16 vCPUs (AMD EPYC)."]}